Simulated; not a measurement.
{"formula": "K2TlPaTe4", "space_group": "P2/m", "property": "electric field gradients and quadrupole couplings", "method": {"name": "r²SCAN+rVV10", "program": "dft", "known_error": "In our tests on 74 crystals, 83 quadrupole couplings of various elements lay typically 10% from the measured ones, and within 25% four times in five, though small ones can be far off."}, "notes": ["The gradients are for atoms at rest. Vzz is the tensor's principal value of largest size. A coupling is the size of eQVzz/h, for the isotope's tabulated quadrupole moment Q (Stone, IAEA, INDC(NDS)-0833, 2021). A site's number counts its element's sites in the structure's order.", "Spin–orbit coupling is left out, which can move the gradients at and beside Tl, Pa and Te. In our tests it moved some heavy elements' by next to nothing, and Bi's in Bi₂Se₃ by over half.", "We haven't compared a gradient at Tl with measurement, so the known error doesn't cover it.", "The remaining notes are on the crystal's structure and ground state.", "Few compounds of Pa have been made, so a missing competing phase is likelier than usual.", "The ground state's two gaps alone don't show whether spin–orbit coupling has inverted the bands.", "Without spin–orbit coupling, a narrow gap in r²SCAN+rVV10 of a compound of Sb, Te, Hg or Tl can be too wide as well as too narrow.", "With spin–orbit coupling a gap in r²SCAN+rVV10 is usually too narrow, unless the bands are inverted, so it needn't be nearer the real one than the gap without."], "caution": "Some of these results are doubtful; see the notes after them.", "structure": {"cell": {"a": 8.23, "b": 4.587, "c": 8.335, "beta": 107.46}, "sites": [["K", "1a", 0, 0, 0], ["K", "1f", 0, 0.5, 0.5], ["Tl", "1e", 0.5, 0.5, 0], ["Pa", "1g", 0.5, 0, 0.5], ["Te", "2m", 0.2861, 0, 0.7244], ["Te", "2n", 0.2925, 0.5, 0.287]], "relaxed_in": "r²SCAN+rVV10", "starting_structure": "a calculated one from the Alexandria database"}, "values": {"sites": {"K1": {"Vzz_1e21_V_per_m2": 0.62, "asymmetry": 0.55, "Vzz_axis": "along b", "isotope": "39K", "quadrupole_coupling_size_MHz": 0.906, "highest_NQR_line_MHz": 0.475}, "K2": {"Vzz_1e21_V_per_m2": -0.94, "asymmetry": 0.54, "Vzz_axis": "at 46° to its shortest bond (to Te)", "isotope": "39K", "quadrupole_coupling_size_MHz": 1.37, "highest_NQR_line_MHz": 0.718}, "Tl": {"Vzz_1e21_V_per_m2": -2.49, "asymmetry": 0.78}, "Pa": {"Vzz_1e21_V_per_m2": null}, "Te1": {"Vzz_1e21_V_per_m2": -6.36, "asymmetry": 0.82}, "Te2": {"Vzz_1e21_V_per_m2": -5.36, "asymmetry": 0.08}}}, "ground_state": {"method": "r²SCAN+rVV10", "program": "dft", "energy_above_hull_meV_per_atom": 13, "magnetic_order": "none"}, "notes_on_the_results": {"notes": ["In 10²¹ V/m², Vzz comes out as −28.4 (asymmetry 0.55) at Pa. That isn't given as a value, since the f shell may be partly filled, and this calculation can't be relied on for which of its orbitals are filled.", "Where the asymmetry is near 1, Vzz's sign and axis say little."]}, "run_times": {"this_property": ["r²SCAN+rVV10 single point with electric field gradients (8 atoms, 120 k-points): 39 s on 4 vCPUs (Intel Xeon)."]}}